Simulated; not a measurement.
{"conductor": "Al (fcc)", "boundary": "Σ11 (441)/(-2-25)[1-10] asymmetric tilt boundary", "disorientation_deg": 50.5, "series": ["The resistance of grain boundaries in Al (fcc): the misorientation of the (113) twin, on other planes through [1-10]", "The resistance of the Σ11 (441)/(-2-25)[1-10] asymmetric tilt boundary in cubic conductors"], "method": "Landauer transmission at zero bias between two semi-infinite perfect crystals, from plane-wave PAW DFT in our DFT code, in r²SCAN, PBEsol and LAK (the meta-GGA of Lebeda, Aschebrock and Kümmel), all on one structure. The junction's potential comes from a slab of 161 atoms, with about 15 Å or more of each crystal, k-points that span 38 Å or more, a Gaussian smearing of 0.1 eV and no search for lower electronic states. Each crystal's potential comes from a bulk run of its own. The plane waves fade out smoothly around 300 eV in r²SCAN, 300 eV in PBEsol and 570 eV in LAK. The conductance per area, G, is averaged over the electrons' energies at 300 K, with the atoms at rest, and is summed over 477 inequivalent k-points in r²SCAN, which the program refined. With G₁ and G₂ the perfect crystals' ballistic conductances, the specific resistance is 1/G − (1/G₁ + 1/G₂)/2, a formula that takes the arriving electrons' directions to be randomised. 1 fΩ m² is 10⁻¹⁵ Ω m². In r²SCAN, PBEsol and LAK we left out the program's second self-consistent run, at 300 K and on refined k-points.", "structure_found_by": "The clean boundary is flat, ordered and at 0 K. 2,565 trials on interatomic potentials, ranked by the learned potential PET-MAD, proposed its forms. r²SCAN relaxed the best in a periodic bicrystal, whose boundaries are about 14 Å apart, and this is the lowest that ended soundly, or the simplest that ties with it. It was then set between two perfect crystals at r²SCAN's lattice, which were held at the offset of that bicrystal's grains, and r²SCAN relaxed the 26 Å between them again, in a slab with about 7 Å or more of each.", "tests": "On 15 ordered grain boundaries in 11 conductors, 25 Å of each crystal in the slab changed the resistance by at most 0.5%. Relaxing a region about 10 Å thicker around each of those boundaries changed its resistance by at most 2%. As a second code, SIESTA with TBtrans repeated 200 of our smaller ordered boundaries in PBEsol, on the same structures and by the same formula. Of those, 95 had a guest, and 183 were drawn at random. It gave no result on 2 more. Our DFT code's whole resistance differed from SIESTA's by a median 1.3%, and by at most 20%.", "lab_check": "This method missed its lab check. As a share of what measured polycrystals show for each boundary crossed, which is itself uncertain by up to twofold, the median resistance of clean coincidence boundaries was about 90% in Al, 20% in Cu and 20% in Ni. Against less certain measurements it was about 50% in Au and 80% in Mo. Aluminium's coherent twin resisted 9 times as much as in its one measurement, in each of two programs. Earlier studies by this method missed too, as real boundaries in bulk metals resisted more than the calculated ones.", "doubts": ["Some of these results are doubtful; see the notes after them."], "results": {"r²SCAN": {"specific_resistance_fOhm_m2": 0.421, "conductance_per_fOhm_m2": 0.8803, "perfect_crystal's_ballistic_conductance_per_fOhm_m2": {"lower grain": 1.37, "upper grain": 1.43}, "percent_of_channels_reflected": {"lower grain": 35.8, "upper grain": 38.4}, "percent_that_must_reflect_for_want_of_a_channel_at_the_same_wavevector_of_this_cell": {"lower grain": 7.0, "upper grain": 10.0}, "program's_estimate_of_the_k_sum's_error_in_the_conductance_percent": 0.6}, "PBEsol": {"specific_resistance_fOhm_m2": 0.365, "conductance_per_fOhm_m2": 0.9607, "perfect_crystal's_ballistic_conductance_per_fOhm_m2": {"lower grain": 1.45, "upper grain": 1.51}, "percent_of_channels_reflected": {"lower grain": 34.0, "upper grain": 36.2}, "percent_that_must_reflect_for_want_of_a_channel_at_the_same_wavevector_of_this_cell": {"lower grain": 6.0, "upper grain": 9.0}, "program's_estimate_of_the_k_sum's_error_in_the_conductance_percent": 0.7}, "LAK": {"specific_resistance_fOhm_m2": 0.436, "conductance_per_fOhm_m2": 0.858, "perfect_crystal's_ballistic_conductance_per_fOhm_m2": {"lower grain": 1.34, "upper grain": 1.4}, "percent_of_channels_reflected": {"lower grain": 36.2, "upper grain": 38.7}, "percent_that_must_reflect_for_want_of_a_channel_at_the_same_wavevector_of_this_cell": {"lower grain": 7.0, "upper grain": 10.0}, "program's_estimate_of_the_k_sum's_error_in_the_conductance_percent": 0.6}}, "range_across_methods_as_percent_of_their_mean": 17.4, "resistivity_that_one_such_boundary_across_a_line_every_10_nm_would_add_uOhm_cm": {"r²SCAN": 4.21, "PBEsol": 3.65, "LAK": 4.36}, "copper_calculated_likewise": {"boundary": "Σ11 (441)/(-2-25)[1-10] asymmetric tilt boundary", "specific_resistance_fOhm_m2": {"r²SCAN": 0.163, "PBEsol": 0.16, "LAK": 0.169}, "this_boundary's_over_that": {"r²SCAN": 2.6, "PBEsol": 2.3, "LAK": 2.6}}, "the_boundary": {"about": "In r²SCAN, for the clean boundary in the periodic bicrystal. A bond joins atoms within 3.41 Å. An atom is disturbed if its neighbours lie, as a root mean square, over a tenth of the shortest bond from their places in either grain.", "lattice_constants_A": [3.995, 3.995, 3.995], "energy_J_m2": 0.535, "excess_volume_A3_per_A2": 0.37, "repeat's_area_A2": 45.8, "the_boundary's_plane_is": "no mirror or glide plane", "disturbed_atoms_per_nm2": 30.5, "net_bonds_missing_per_nm2": 13.1, "shortest_distances_A": {"bicrystal": {"Al–Al": 2.59}, "bulk": {"Al–Al": 2.82}}}, "its_electrons": {"method": "r²SCAN", "percent_reflected_at_0.15_eV_below_the_Fermi_level_at_it_and_0.15_eV_above": [37, 37, 36]}, "structure": {"repeat_in_the_plane_A": [[2.8246, 0.0, 0.0], [0.0, 16.2264, 0.0]], "lower_crystal": {"fills_the_heights_below_A": 0.5, "vectors_A": [[-2.8246, 0.0, 0.0], [0.0, -16.2264, 0.0], [1.4123, 6.1464, 0.3477]], "atoms_A": [["Al", 0.0, 0.0, 6.585]]}, "atoms_between_A": [["Al", 1.412, 9.103, 0.68], ["Al", 0.0, 15.247, 1.034], ["Al", 1.412, 5.164, 1.388], ["Al", 0.0, 11.315, 1.729], ["Al", 1.412, 1.237, 2.075], ["Al", 0.0, 7.371, 2.422], ["Al", 1.412, 13.532, 2.77], ["Al", 0.0, 3.444, 3.129], ["Al", 1.412, 9.586, 3.458], ["Al", 0.0, 15.752, 3.814], ["Al", 1.412, 5.653, 4.174], ["Al", 0.0, 11.812, 4.494], ["Al", 1.412, 1.732, 4.863], ["Al", 0.0, 7.865, 5.211], ["Al", 1.412, 14.043, 5.537], ["Al", 0.0, 3.942, 5.922], ["Al", 1.412, 10.084, 6.217], ["Al", 0.0, 0.034, 6.608], ["Al", 1.412, 6.152, 6.976], ["Al", 0.0, 12.329, 7.259], ["Al", 1.412, 2.227, 7.682], ["Al", 0.0, 8.356, 8.008], ["Al", 1.412, 14.555, 8.328], ["Al", 0.0, 4.432, 8.72], ["Al", 1.412, 10.58, 8.94], ["Al", 0.0, 0.511, 9.437], ["Al", 1.412, 6.646, 9.783], ["Al", 0.0, 12.834, 10.018], ["Al", 1.412, 2.729, 10.491], ["Al", 0.0, 8.857, 10.802], ["Al", 1.412, 14.973, 11.165], ["Al", 0.0, 4.936, 11.502], ["Al", 1.412, 11.098, 11.599], ["Al", 0.0, 0.983, 12.22], ["Al", 1.412, 7.258, 12.645], ["Al", 0.0, 13.197, 12.941], ["Al", 1.412, 3.1, 13.349], ["Al", 1.412, 15.564, 13.937], ["Al", 1.412, 10.764, 14.159], ["Al", 0.0, 5.319, 14.18], ["Al", 0.0, 8.462, 14.859], ["Al", 0.0, 1.598, 15.31], ["Al", 1.412, 13.244, 15.393], ["Al", 1.412, 6.427, 16.177], ["Al", 0.0, 11.033, 16.482], ["Al", 1.412, 15.722, 16.659], ["Al", 0.0, 4.123, 16.865], ["Al", 1.412, 8.847, 17.415], ["Al", 0.0, 13.511, 17.783], ["Al", 1.412, 1.954, 17.909], ["Al", 0.0, 6.626, 18.521], ["Al", 1.412, 11.304, 18.868], ["Al", 0.0, 15.989, 19.09], ["Al", 1.412, 4.385, 19.387], ["Al", 0.0, 9.081, 19.856], ["Al", 1.412, 13.779, 20.197], ["Al", 0.0, 2.203, 20.433], ["Al", 1.412, 6.855, 20.904], ["Al", 0.0, 11.555, 21.263], ["Al", 1.412, 0.007, 21.541], ["Al", 0.0, 4.637, 21.873], ["Al", 1.412, 9.323, 22.283], ["Al", 0.0, 14.019, 22.62], ["Al", 1.412, 2.444, 22.923], ["Al", 0.0, 7.105, 23.321], ["Al", 1.412, 11.799, 23.67], ["Al", 0.0, 0.249, 23.983], ["Al", 1.412, 4.899, 24.327], ["Al", 0.0, 9.578, 24.7], ["Al", 1.412, 14.263, 25.041], ["Al", 0.0, 2.7, 25.37], ["Al", 1.412, 7.366, 25.736], ["Al", 0.0, 12.05, 26.085], ["Al", 1.412, 0.502, 26.425], ["Al", 0.0, 5.164, 26.776]], "upper_crystal": {"fills_the_heights_above_A": 26.95, "vectors_A": [[2.8246, 0.0, 0.0], [0.0, 16.2264, 0.0], [-1.4123, 4.6712, 0.3477]], "atoms_A": [["Al", 1.412, 6.896, 20.866]]}}, "notes_on_the_results": {"doubts": ["A lower candidate was set aside, since its grains had distorted to their middles or its relaxation hadn't ended."]}, "run_times": ["r²SCAN relaxation between two leads, in our DFT code (115 atoms): 9 s on one H100.", "r²SCAN transmission in our DFT code (161 atoms): 74 s on one H100.", "PBEsol transmission in our DFT code (161 atoms): 70 s on one H100.", "LAK transmission in our DFT code (161 atoms): 99 s on one H100."]}